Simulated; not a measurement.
{"formula": "PdAgAu2", "space_group": "P4/mmm", "property": "plasma frequency and Fermi velocity", "method": {"name": "r²SCAN", "program": "The DFT code and BoltzTraP2 26.3.1", "known_error": "In our tests on 28 metals, its plasma frequencies missed the measured ones by 13% in the median and were mostly too high, most of all in the magnets Fe and FeSn, at 1.7 and 2.6 times the measured."}, "notes": ["BoltzTraP2 interpolated the bands from 288 irreducible k-points. The sums over the Fermi surface are at 300 K, without spin–orbit coupling. The plasma frequency is Drude's, unscreened. All electrons are taken to have one mean free path λ, which isn't calculated. Correlations that make electrons heavier are left out."], "caution": "The crystal's structure or ground state is in some doubt; see the notes after the results.", "values": {"plasma_frequency_eV": 6.86, "rms_fermi_velocity_1e5_m_per_s": 9.01, "resistivity_times_mean_free_path_1e-16_ohm_m2": 10.4, "lowest_plasma_frequency_eV": 6.5, "highest_plasma_frequency_eV": 7.03, "resistivity_times_mean_free_path_along_best_axis_1e-16_ohm_m2": 9.36, "resistivity_times_mean_free_path_along_worst_axis_1e-16_ohm_m2": 13.2}, "structure": {"cell": {"a": 2.896, "c": 7.984}, "sites": [["Pd", "1a", 0, 0, 0], ["Ag", "1b", 0, 0, 0.5], ["Au", "2h", 0.5, 0.5, 0.2427]], "relaxed_in": "r²SCAN", "starting_structure": "a calculated one from the Alexandria database"}, "ground_state": {"method": "r²SCAN", "program": "dft", "energy_above_hull_meV_per_atom": 15, "magnetic_order": "none"}, "notes_on_the_results": {"notes": ["The plasma frequency is 7.03 eV in the ab plane and 6.50 along c, with a root mean square of 6.86. On their own k-mesh, these sums have 0.37 states per eV and atom at the Fermi level.", "The resistivity times λ is 9.36 × 10⁻¹⁶ Ω m² in the ab plane and 13.2 along c, with a harmonic mean of 10.4.", "The remaining notes are on the crystal's structure and ground state.", "The crystal lies 15 meV per atom above another structure of this formula, one from Alexandria in space group P4/mmm too but with its atoms arranged differently."]}, "run_times": {"this_property": ["r²SCAN single point with band energies, 3 runs (4 atoms, 726 k-points): from 9 s (bands at 105 k-points) to 11 s (bands at 320 k-points) on 4 vCPUs, summing to 30 s.", "BoltzTraP2, band interpolation and Boltzmann transport, 2 runs (4 atoms, 5 bands): 7 s (105 irreducible k-points) and 9 s (288 irreducible k-points) on 4 vCPUs (AMD EPYC).", "Together these used 3.1 vCPU-minutes."]}}